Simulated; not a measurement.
{"formula": "In2O(PO4)", "space_group": "P-1", "property": "shifts of the vibrations at Γ with pressure", "method": {"name": "harmonic modes at Γ, from force constants by perturbation theory in r²SCAN, in cells with 2% less and more volume, with the shape and atoms relaxed", "program": "The DFT code, with our own scripts for the modes and their slopes", "known_error": "In our tests on 14 insulators without moments, half of 62 measured slopes, all under 10 cm⁻¹ per GPa, were met within 0.4, and nine in ten within 1.1."}, "notes": ["A Grüneisen parameter is −d ln ν/d ln V, and a slope is that times the frequency over the bulk modulus, both at zero pressure and 0 K.", "In our tests, two codes' Grüneisen parameters differed by up to 0.15 for lines above 170 cm⁻¹, and mostly by up to 0.4 for those from 90 to 150, and none under 90 was compared. For a line near 90 cm⁻¹ that pressure softens fast, they were −5.9 and −4.4.", "Polar modes are taken at their transverse frequencies.", "The cell's angles change too, so the axes' changes needn't add up to the volume's.", "The remaining notes are on the crystal's structure and ground state.", "The gap in r²SCAN is typically 20 to 30% too narrow, by our tests."], "values": {"highest_mode_slope_cm-1_per_GPa": 2.3, "highest_mode_gruneisen_parameter": 0.2, "least_gruneisen_parameter_of_modes_from_50_cm-1": 0.2, "modes": [{"frequency_cm-1": 72, "symmetry": "Ag", "allowed_in": "Raman", "gruneisen_parameter": 1.8, "slope_cm-1_per_GPa": 1.4, "kinetic_energy_and_motion": "In 94%"}, {"frequency_cm-1": 107, "symmetry": "Ag", "allowed_in": "Raman", "gruneisen_parameter": 0.6, "slope_cm-1_per_GPa": 0.7, "kinetic_energy_and_motion": "In 90%"}, {"frequency_cm-1": 109, "symmetry": "Au", "allowed_in": "infrared", "gruneisen_parameter": 2.1, "slope_cm-1_per_GPa": 2.4, "kinetic_energy_and_motion": "In 86%"}, {"frequency_cm-1": 118, "symmetry": "Au", "allowed_in": "infrared", "gruneisen_parameter": 1.8, "slope_cm-1_per_GPa": 2.2, "kinetic_energy_and_motion": "In 84%"}, {"frequency_cm-1": 134, "symmetry": "Ag", "allowed_in": "Raman", "gruneisen_parameter": 1.3, "slope_cm-1_per_GPa": 1.9, "kinetic_energy_and_motion": "In 91%"}, {"frequency_cm-1": 142, "symmetry": "Au", "allowed_in": "infrared", "gruneisen_parameter": 1.2, "slope_cm-1_per_GPa": 1.8, "kinetic_energy_and_motion": "In 44%, O 42%"}, {"frequency_cm-1": 145, "symmetry": "Ag", "allowed_in": "Raman", "gruneisen_parameter": 0.5, "slope_cm-1_per_GPa": 0.8, "kinetic_energy_and_motion": "In 70%, O 21%"}, {"frequency_cm-1": 163, "symmetry": "Ag", "allowed_in": "Raman", "gruneisen_parameter": 1.3, "slope_cm-1_per_GPa": 2.2, "kinetic_energy_and_motion": "In 54%, O 40%"}, {"frequency_cm-1": 165, "symmetry": "Au", "allowed_in": "infrared", "gruneisen_parameter": 0.4, "slope_cm-1_per_GPa": 0.7, "kinetic_energy_and_motion": "O 59%, In 35%"}, {"frequency_cm-1": 168, "symmetry": "Ag", "allowed_in": "Raman", "gruneisen_parameter": 1.3, "slope_cm-1_per_GPa": 2.3, "kinetic_energy_and_motion": "In 50%, O 41%"}, {"frequency_cm-1": 186, "symmetry": "Au", "allowed_in": "infrared", "gruneisen_parameter": 1.4, "slope_cm-1_per_GPa": 2.8, "kinetic_energy_and_motion": "O 72%, In 21%"}, {"frequency_cm-1": 197, "symmetry": "Au", "allowed_in": "infrared", "gruneisen_parameter": 0.56, "slope_cm-1_per_GPa": 1.2, "kinetic_energy_and_motion": "In 56%, O 40%"}, {"frequency_cm-1": 204, "symmetry": "Ag", "allowed_in": "Raman", "gruneisen_parameter": 1.63, "slope_cm-1_per_GPa": 3.5, "kinetic_energy_and_motion": "O 58%, P 24%, In 18%; shifts PO₄ groups"}, {"frequency_cm-1": 218, "symmetry": "Ag", "allowed_in": "Raman", "gruneisen_parameter": 1.16, "slope_cm-1_per_GPa": 2.7, "kinetic_energy_and_motion": "In 71%, O 26%"}, {"frequency_cm-1": 220, "symmetry": "Ag", "allowed_in": "Raman", "gruneisen_parameter": 1.51, "slope_cm-1_per_GPa": 3.5, "kinetic_energy_and_motion": "O 90%; turns PO₄ groups"}, {"frequency_cm-1": 230, "symmetry": "Au", "allowed_in": "infrared", "gruneisen_parameter": 0.76, "slope_cm-1_per_GPa": 1.9, "kinetic_energy_and_motion": "O 77%, In 17%"}, {"frequency_cm-1": 247, "symmetry": "Ag", "allowed_in": "Raman", "gruneisen_parameter": 1.12, "slope_cm-1_per_GPa": 2.9, "kinetic_energy_and_motion": "O 72%, P 18%; shifts PO₄ groups"}, {"frequency_cm-1": 260, "symmetry": "Au", "allowed_in": "infrared", "gruneisen_parameter": 0.8, "slope_cm-1_per_GPa": 2.2, "kinetic_energy_and_motion": "O 80%; turns PO₄ groups"}, {"frequency_cm-1": 308, "symmetry": "Ag", "allowed_in": "Raman", "gruneisen_parameter": 0.67, "slope_cm-1_per_GPa": 2.2, "kinetic_energy_and_motion": "O 71%, In 17%"}, {"frequency_cm-1": 333, "symmetry": "Au", "allowed_in": "infrared", "gruneisen_parameter": 0.73, "slope_cm-1_per_GPa": 2.6, "kinetic_energy_and_motion": "O 90%; stretches In–O"}, {"frequency_cm-1": 346, "symmetry": "Ag", "allowed_in": "Raman", "gruneisen_parameter": 0.8, "slope_cm-1_per_GPa": 3.0, "kinetic_energy_and_motion": "O 96%; stretches In–O"}, {"frequency_cm-1": 350, "symmetry": "Au", "allowed_in": "infrared", "gruneisen_parameter": 1.06, "slope_cm-1_per_GPa": 4.0, "kinetic_energy_and_motion": "O 72%, In 21%; stretches In–O"}, {"frequency_cm-1": 364, "symmetry": "Ag", "allowed_in": "Raman", "gruneisen_parameter": 1.18, "slope_cm-1_per_GPa": 4.6, "kinetic_energy_and_motion": "O 74%; stretches In–O"}, {"frequency_cm-1": 401, "symmetry": "Au", "allowed_in": "infrared", "gruneisen_parameter": 0.79, "slope_cm-1_per_GPa": 3.3, "kinetic_energy_and_motion": "O 93%; stretches In–O"}, {"frequency_cm-1": 406, "symmetry": "Ag", "allowed_in": "Raman", "gruneisen_parameter": 0.7, "slope_cm-1_per_GPa": 3.0, "kinetic_energy_and_motion": "O 98%; stretches In–O"}, {"frequency_cm-1": 417, "symmetry": "Au", "allowed_in": "infrared", "gruneisen_parameter": 0.66, "slope_cm-1_per_GPa": 2.9, "kinetic_energy_and_motion": "O 95%; bends PO₄ groups"}, {"frequency_cm-1": 423, "symmetry": "Ag", "allowed_in": "Raman", "gruneisen_parameter": 0.49, "slope_cm-1_per_GPa": 2.2, "kinetic_energy_and_motion": "O 97%; bends PO₄ groups"}, {"frequency_cm-1": 447, "symmetry": "Au", "allowed_in": "infrared", "gruneisen_parameter": 0.78, "slope_cm-1_per_GPa": 3.7, "kinetic_energy_and_motion": "O 97%; bends PO₄ groups"}, {"frequency_cm-1": 453, "symmetry": "Ag", "allowed_in": "Raman", "gruneisen_parameter": 0.65, "slope_cm-1_per_GPa": 3.1, "kinetic_energy_and_motion": "O 94%; bends PO₄ groups"}, {"frequency_cm-1": 521, "symmetry": "Au", "allowed_in": "infrared", "gruneisen_parameter": 1.22, "slope_cm-1_per_GPa": 6.7, "kinetic_energy_and_motion": "O 95%; stretches In–O"}, {"frequency_cm-1": 543, "symmetry": "Au", "allowed_in": "infrared", "gruneisen_parameter": 0.32, "slope_cm-1_per_GPa": 1.8, "kinetic_energy_and_motion": "O 67%, P 32%; bends PO₄ groups"}, {"frequency_cm-1": 571, "symmetry": "Ag", "allowed_in": "Raman", "gruneisen_parameter": 0.38, "slope_cm-1_per_GPa": 2.3, "kinetic_energy_and_motion": "O 79%, P 20%; bends PO₄ groups"}, {"frequency_cm-1": 579, "symmetry": "Au", "allowed_in": "infrared", "gruneisen_parameter": 0.2, "slope_cm-1_per_GPa": 1.2, "kinetic_energy_and_motion": "O 74%, P 25%; bends PO₄ groups"}, {"frequency_cm-1": 594, "symmetry": "Ag", "allowed_in": "Raman", "gruneisen_parameter": 0.26, "slope_cm-1_per_GPa": 1.6, "kinetic_energy_and_motion": "O 79%, P 20%; bends PO₄ groups"}, {"frequency_cm-1": 597, "symmetry": "Au", "allowed_in": "infrared", "gruneisen_parameter": 0.33, "slope_cm-1_per_GPa": 2.1, "kinetic_energy_and_motion": "O 75%, P 24%; bends PO₄ groups"}, {"frequency_cm-1": 603, "symmetry": "Ag", "allowed_in": "Raman", "gruneisen_parameter": 0.37, "slope_cm-1_per_GPa": 2.4, "kinetic_energy_and_motion": "O 78%, P 21%; bends PO₄ groups"}, {"frequency_cm-1": 636, "symmetry": "Ag", "allowed_in": "Raman", "gruneisen_parameter": 1.08, "slope_cm-1_per_GPa": 7.3, "kinetic_energy_and_motion": "O 95%; stretches In–O"}, {"frequency_cm-1": 953, "symmetry": "Au", "allowed_in": "infrared", "gruneisen_parameter": 0.37, "slope_cm-1_per_GPa": 3.8, "kinetic_energy_and_motion": "O 94%; stretches P–O"}, {"frequency_cm-1": 965, "symmetry": "Ag", "allowed_in": "Raman", "gruneisen_parameter": 0.35, "slope_cm-1_per_GPa": 3.6, "kinetic_energy_and_motion": "O 95%; stretches P–O"}, {"frequency_cm-1": 979, "symmetry": "Au", "allowed_in": "infrared", "gruneisen_parameter": 0.47, "slope_cm-1_per_GPa": 4.9, "kinetic_energy_and_motion": "O 64%, P 36%; stretches P–O antisymmetrically"}, {"frequency_cm-1": 980, "symmetry": "Ag", "allowed_in": "Raman", "gruneisen_parameter": 0.42, "slope_cm-1_per_GPa": 4.4, "kinetic_energy_and_motion": "O 60%, P 40%; stretches P–O antisymmetrically"}, {"frequency_cm-1": 1000, "symmetry": "Ag", "allowed_in": "Raman", "gruneisen_parameter": 0.55, "slope_cm-1_per_GPa": 5.8, "kinetic_energy_and_motion": "O 58%, P 42%; stretches P–O antisymmetrically"}, {"frequency_cm-1": 1022, "symmetry": "Au", "allowed_in": "infrared", "gruneisen_parameter": 0.41, "slope_cm-1_per_GPa": 4.4, "kinetic_energy_and_motion": "O 59%, P 41%; stretches P–O antisymmetrically"}, {"frequency_cm-1": 1060, "symmetry": "Ag", "allowed_in": "Raman", "gruneisen_parameter": 0.21, "slope_cm-1_per_GPa": 2.4, "kinetic_energy_and_motion": "O 59%, P 41%; stretches P–O antisymmetrically"}, {"frequency_cm-1": 1062, "symmetry": "Au", "allowed_in": "infrared", "gruneisen_parameter": 0.2, "slope_cm-1_per_GPa": 2.3, "kinetic_energy_and_motion": "O 61%, P 39%; stretches P–O antisymmetrically"}], "bulk_modulus_GPa": 94, "percent_change_of_axes_for_1_percent_of_volume": {"a": 0.31, "b": 0.24, "c": 0.48}}, "structure": {"cell": {"a": 5.259, "b": 6.368, "c": 6.832, "alpha": 107.64, "beta": 109.26, "gamma": 95.76}, "sites": [["In", "2i", 0.0693, 0.2878, 0.0127], ["In", "2i", 0.3332, 0.8689, 0.7297], ["P", "2i", 0.334, 0.3195, 0.6042], ["O", "2i", 0.1014, 0.3064, 0.3896], ["O", "2i", 0.2085, 0.1752, 0.7112], ["O", "2i", 0.2559, 0.9865, 0.0359], ["O", "2i", 0.4216, 0.7674, 0.4375], ["O", "2i", 0.4434, 0.5639, 0.7749]], "relaxed_in": "r²SCAN", "starting_structure": "a measured one from the Crystallography Open Database"}, "ground_state": {"method": "r²SCAN", "program": "dft", "energy_above_hull_meV_per_atom": 0, "magnetic_order": "none"}, "notes_on_the_results": {"notes": ["A separate calculation of its harmonic spectrum, by frozen waves, found no imaginary mode at its own wavevectors."]}, "run_times": {"this_property": ["r²SCAN relaxation in a fixed cell, 9 runs (16 atoms, 210 k-points): from 14 s (2 steps) to 33 s (6 steps) on 16 vCPUs (AMD EPYC), summing to 3.9 min.", "r²SCAN DFPT Γ-point phonons with their ground state, 3 runs (16 atoms, 80 k-points): 34 to 36 s each on 16 vCPUs (AMD EPYC), summing to 1.8 min.", "Together these used 90 vCPU-minutes."]}}